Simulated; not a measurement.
{"material": "amorphous Dy₀.₈Al₀.₂O₁.₀₉N₀.₂₇ on InGaAs₂", "family": "amorphous insulators on silicon, germanium and other cubic channels", "design": {"channel": "InGaAs2", "host": "Dy", "guest": "Al", "share": 0.2, "nitrogen": 0.2}, "what": "one periodic stack of amorphous Dy₀.₈Al₀.₂O₁.₀₉N₀.₂₇ and InGaAs₂(001), with two interfaces", "formula": "Al12Dy48Ga24In24As40N18O75", "method": "A stack is periodic, with two abrupt interfaces on InGaAs₂(001), and has no native oxide, interlayer, hydrogen or fixed charge. Both of the channel's faces end in Ga and In. The insulator has just enough extra anions to take the electrons of the faces' cut bonds. The channel is an unstrained, ordered cell of eight atoms, and not a random alloy. The insulator was melted and quenched between the faces by the learned potential PET-MAD, with every mass set to 25 u, under restraints that keep the channel whole, its back bonds free of anions, the anions apart and the film unpolarised. Then r²SCAN relaxed it for up to about eight steps at one k-point, with the channel's inner planes held, and lined up the two sides by the potentials at their atoms. The insulator's edges are medians over 6 cells of the glass alone, which PET-MAD quenched and r²SCAN relaxed. They are from PBE0 with 1/ε∞ of exact exchange, in one snapshot of PET-MAD's zero-point and 300 K vibrations. The channel's edges are HSE06's at r²SCAN's lattice, with the valence edge raised as spin–orbit coupling raises r²SCAN's. The code is our DFT code, but for the channel's lattice and spin–orbit shift and the glass's ε∞, which are VASP's.", "check_against_measurements": {"summary": "This method failed its check, against internal photoemission from one group on 12 channels and photoemission from seven groups on silicon. Between channels, a change in the insulator's conduction edge over the channel's valence edge was 0.68 eV off (root mean square), where 0.5 was allowed and predicting no change gives 0.70. A change of insulator was 0.69 eV off for electrons, against 0.64, and 0.87 for holes, against 0.92. Without silica, both were about twice as far off as predicting no change. Against internal photoemission, the conduction edges of insulators other than silica lay 0.5 eV too low on silicon, on average, and 0.5 eV too high on germanium. Barriers for holes were 0.7 eV too high on average, and Al₂O₃'s and HfO₂'s on silicon 0.9 to 2.3 eV too high. Nine of the alloy channels weren't compared, SiGe among them. The channel's gap, which the barrier for electrons subtracts, is unchecked, as are the density, the permittivity and the bonds.", "properties": {}}, "known_limit": "Where our DFT code holds a lanthanide's 4f shell in the core, it uses pslibrary's PAW files with an added f projector. That projector was set by agreement with VASP, so a repeat in VASP isn't wholly independent.", "caveats": ["The potential feels no long-range field, and it sets where the ions near the interface end up, and so the interface's dipole. Melting eight pairs again in r²SCAN moved their mean barriers by up to 0.7 eV, and the standard errors leave that out.", "A stack has a gap if r²SCAN gives it over 0.3 eV at its one k-point. The others are averaged in, and the mean is unsound if they are the majority.", "The learned potential treated Dy as Y. DFT has Dy with its 4f shell in the core, so the edges leave out any 4f levels.", "By our own rule, a cell is partly crystallised if its cations' strongest Bragg peak is over half a perfect crystal's. Glassy ones have 0.15 to 0.4 of it, and some lie between.", "The hybrid's gaps of these glasses can miss those of real films by about 2 eV either way. Silica's is 9.9 eV against a measured 8.9 (Afanas'ev and Stesmans, 2000)."], "this_stack": {"electron_barrier_ev": 2.287, "hole_barrier_ev": 1.246, "r2scan_gap_at_one_k_point_ev": 1.042}, "mean_of_all_stacks": {"electron_barrier_ev": 2.223, "hole_barrier_ev": 1.313, "percent_with_a_gap": 100.0}, "partly_crystallised": false, "strongest_bragg_peak_of_the_cations": 0.224, "mean_atom_of_the_channel_faces": {"bonds_to_insulator_anions": 1.938, "bonds_to_insulator_cations": 0.0, "bonds_along_the_face": 0.0, "share_with_under_four_bonds": 0.062}, "largest_force_left_ev_angstrom": 0.484, "quench_ps": 13.8, "structure_from_learned_potential": {"lattice_angstrom": [[11.782, 0.0, 0.0], [0.0, 11.782, 0.0], [0.0, 0.0, 33.222]], "sites_fractional": [["Ga", 0.0218, 0.0118, 0.451], ["In", 0.2859, 0.2942, 0.4476], ["Ga", 0.0062, 0.5305, 0.4394], ["In", 0.2929, 0.7814, 0.4424], ["Ga", 0.481, 0.0223, 0.4407], ["In", 0.7114, 0.2196, 0.4458], ["Ga", 0.497, 0.4887, 0.4328], ["In", 0.734, 0.7383, 0.4429], ["As", 0.115, 0.3789, 0.4031], ["As", 0.3737, 0.1438, 0.3956], ["As", 0.125, 0.8812, 0.4028], ["As", 0.3899, 0.6328, 0.3948], ["As", 0.6177, 0.3616, 0.394], ["As", 0.8869, 0.1267, 0.4061], ["As", 0.6082, 0.8805, 0.4019], ["As", 0.8836, 0.6396, 0.3957], ["Ga", 0.9982, 0.2507, 0.3562], ["In", 0.2505, 0.0027, 0.3544], ["Ga", 0.0079, 0.7592, 0.3544], ["In", 0.2488, 0.5015, 0.3545], ["Ga", 0.4982, 0.2477, 0.3511], ["In", 0.7524, 0.0005, 0.357], ["Ga", 0.5054, 0.7559, 0.3527], ["In", 0.7514, 0.5001, 0.3541], ["As", 0.1151, 0.125, 0.3103], ["As", 0.385, 0.375, 0.3103], ["As", 0.1151, 0.625, 0.3103], ["As", 0.385, 0.875, 0.3103], ["As", 0.6151, 0.125, 0.3103], ["As", 0.885, 0.375, 0.3103], ["As", 0.6151, 0.625, 0.3103], ["As", 0.885, 0.875, 0.3103], ["Ga", 0.0, 0.0, 0.266], ["In", 0.25, 0.25, 0.266], ["Ga", 0.0, 0.5, 0.266], ["In", 0.25, 0.75, 0.266], ["Ga", 0.5, 0.0, 0.266], ["In", 0.75, 0.25, 0.266], ["Ga", 0.5, 0.5, 0.266], ["In", 0.75, 0.75, 0.266], ["As", 0.1151, 0.375, 0.2216], ["As", 0.385, 0.125, 0.2216], ["As", 0.1151, 0.875, 0.2216], ["As", 0.385, 0.625, 0.2216], ["As", 0.6151, 0.375, 0.2216], ["As", 0.885, 0.125, 0.2216], ["As", 0.6151, 0.875, 0.2216], ["As", 0.885, 0.625, 0.2216], ["Ga", 0.0, 0.25, 0.1773], ["In", 0.25, 0.0, 0.1773], ["Ga", 0.0, 0.75, 0.1773], ["In", 0.25, 0.5, 0.1773], ["Ga", 0.5, 0.25, 0.1773], ["In", 0.75, 0.0, 0.1773], ["Ga", 0.5, 0.75, 0.1773], ["In", 0.75, 0.5, 0.1773], ["As", 0.1151, 0.125, 0.133], ["As", 0.385, 0.375, 0.133], ["As", 0.1151, 0.625, 0.133], ["As", 0.385, 0.875, 0.133], ["As", 0.6151, 0.125, 0.133], ["As", 0.885, 0.375, 0.133], ["As", 0.6151, 0.625, 0.133], ["As", 0.885, 0.875, 0.133], ["Ga", 0.9964, 0.0018, 0.0838], ["In", 0.2508, 0.2469, 0.0889], ["Ga", 0.9972, 0.5037, 0.0901], ["In", 0.2506, 0.7527, 0.0873], ["Ga", 0.4995, 0.003, 0.0894], ["In", 0.7565, 0.2425, 0.0863], ["Ga", 0.5028, 0.5003, 0.0895], ["In", 0.7483, 0.7569, 0.0854], ["As", 0.1183, 0.3838, 0.048], ["As", 0.3885, 0.127, 0.0442], ["As", 0.1295, 0.8895, 0.0374], ["As", 0.3927, 0.627, 0.0452], ["As", 0.6128, 0.3711, 0.0459], ["As", 0.8827, 0.1266, 0.0322], ["As", 0.6217, 0.903, 0.0418], ["As", 0.8965, 0.6289, 0.0398], ["Ga", 0.997, 0.2868, 0.9998], ["In", 0.285, 0.0113, 0.988], ["Ga", 0.078, 0.7077, 0.0071], ["In", 0.2662, 0.488, 0.0019], ["Ga", 0.4897, 0.2581, 0.9965], ["In", 0.6959, 0.0558, 0.9837], ["Ga", 0.4928, 0.781, 0.0051], ["In", 0.7657, 0.4767, 0.004], ["O", 0.6177, 0.9625, 0.6138], ["O", 0.6202, 0.5706, 0.4579], ["Dy", 0.7908, 0.3502, 0.6424], ["O", 0.6557, 0.0889, 0.7073], ["Dy", 0.8518, 0.0063, 0.8822], ["O", 0.9405, 0.847, 0.7594], ["Dy", 0.0615, 0.5089, 0.6841], ["Dy", 0.7785, 0.1779, 0.5527], ["O", 0.5867, 0.4906, 0.8117], ["O", 0.9098, 0.0464, 0.7015], ["O", 0.9433, 0.6676, 0.6933], ["Dy", 0.0991, 0.9216, 0.7854], ["O", 0.3426, 0.1942, 0.496], ["O", 0.8547, 0.4968, 0.789], ["N", 0.5886, 0.1848, 0.9577], ["O", 0.9174, 0.4643, 0.4799], ["O", 0.1803, 0.5562, 0.5617], ["Dy", 0.686, 0.4944, 0.7582], ["Dy", 0.0012, 0.3735, 0.7847], ["O", 0.4985, 0.276, 0.5702], ["Dy", 0.4768, 0.5953, 0.8486], ["O", 0.9083, 0.707, 0.8244], ["Dy", 0.9887, 0.288, 0.4883], ["O", 0.0965, 0.2935, 0.953], ["O", 0.3659, 0.8566, 0.9779], ["Dy", 0.9656, 0.8645, 0.6944], ["N", 0.2785, 0.1086, 0.9328], ["O", 0.3804, 0.9251, 0.4673], ["O", 0.1746, 0.3471, 0.6932], ["Al", 0.7431, 0.1822, 0.8283], ["Dy", 0.601, 0.8334, 0.9062], ["O", 0.7082, 0.9005, 0.8531], ["Dy", 0.8899, 0.6796, 0.6271], ["N", 0.9464, 0.2588, 0.5526], ["Dy", 0.2937, 0.1622, 0.7872], ["O", 0.2086, 0.835, 0.8961], ["N", 0.5478, 0.7248, 0.9578], ["N", 0.7177, 0.6938, 0.6027], ["O", 0.341, 0.0455, 0.5699], ["N", 0.4676, 0.2412, 0.6514], ["O", 0.9171, 0.6716, 0.9055], ["Al", 0.5954, 0.9849, 0.8299], ["Dy", 0.7279, 0.8351, 0.5601], ["Dy", 0.4575, 0.1414, 0.8959], ["Al", 0.6079, 0.5855, 0.5977], ["O", 0.5054, 0.8909, 0.7028], ["O", 0.7996, 0.8586, 0.6597], ["Dy", 0.1476, 0.0154, 0.8888], ["Al", 0.243, 0.2601, 0.9443], ["O", 0.4107, 0.3019, 0.7642], ["Dy", 0.3824, 0.8908, 0.5339], ["O", 0.7043, 0.2794, 0.7897], ["O", 0.4209, 0.7318, 0.8035], ["Dy", 0.9612, 0.7427, 0.5039], ["Dy", 0.3222, 0.7197, 0.9368], ["O", 0.2716, 0.8052, 0.5733], ["N", 0.7119, 0.301, 0.5027], ["O", 0.621, 0.45, 0.623], ["Dy", 0.3002, 0.9787, 0.706], ["Al", 0.9689, 0.9309, 0.5856], ["O", 0.4323, 0.5455, 0.9172], ["Dy", 0.2128, 0.9422, 0.6156], ["Dy", 0.5384, 0.2566, 0.7123], ["O", 0.9941, 0.0952, 0.9083], ["Dy", 0.5079, 0.1141, 0.6066], ["O", 0.1889, 0.3181, 0.79], ["O", 0.8376, 0.0032, 0.5792], ["N", 0.5254, 0.3376, 0.8886], ["Dy", 0.2074, 0.1615, 0.5354], ["Dy", 0.5049, 0.2821, 0.5066], ["O", 0.1504, 0.2612, 0.5933], ["O", 0.0971, 0.6244, 0.4714], ["N", 0.2228, 0.0888, 0.6606], ["O", 0.43, 0.0856, 0.7399], ["O", 0.8888, 0.3722, 0.97], ["Al", 0.4125, 0.3968, 0.9203], ["O", 0.66, 0.4847, 0.9527], ["Dy", 0.959, 0.2755, 0.9018], ["Dy", 0.6877, 0.3244, 0.9201], ["O", 0.5725, 0.1202, 0.4702], ["N", 0.3988, 0.4264, 0.4722], ["Dy", 0.0594, 0.421, 0.5763], ["Dy", 0.5319, 0.6678, 0.506], ["Al", 0.0186, 0.1791, 0.5948], ["Dy", 0.4634, 0.5566, 0.6803], ["Al", 0.2924, 0.6657, 0.7833], ["O", 0.1479, 0.3576, 0.5093], ["O", 0.3479, 0.6974, 0.497], ["O", 0.9528, 0.906, 0.4815], ["Al", 0.5557, 0.0023, 0.7339], ["O", 0.9597, 0.2623, 0.7372], ["O", 0.5542, 0.8293, 0.5336], ["N", 0.3345, 0.6444, 0.7293], ["N", 0.3637, 0.3444, 0.9718], ["O", 0.8232, 0.075, 0.8054], ["O", 0.9316, 0.7952, 0.5656], ["O", 0.6008, 0.6676, 0.6978], ["Al", 0.4925, 0.3658, 0.6156], ["O", 0.7294, 0.9611, 0.9315], ["O", 0.488, 0.9632, 0.8677], ["N", 0.1561, 0.62, 0.9697], ["O", 0.0397, 0.3288, 0.8496], ["O", 0.278, 0.3475, 0.9011], ["N", 0.9391, 0.4846, 0.6251], ["O", 0.7353, 0.3133, 0.7017], ["N", 0.3663, 0.4547, 0.6268], ["Al", 0.2378, 0.7306, 0.6961], ["Dy", 0.8033, 0.5809, 0.8567], ["O", 0.2977, 0.8293, 0.6602], ["Dy", 0.611, 0.8005, 0.652], ["O", 0.6053, 0.1325, 0.8398], ["O", 0.0907, 0.1255, 0.4812], ["O", 0.0717, 0.0432, 0.5752], ["Dy", 0.5233, 0.3085, 0.8193], ["O", 0.5391, 0.4411, 0.7202], ["O", 0.1562, 0.8374, 0.722], ["Dy", 0.0532, 0.7371, 0.8654], ["Dy", 0.1978, 0.4217, 0.85], ["Dy", 0.7437, 0.4943, 0.5041], ["N", 0.0869, 0.5203, 0.7523], ["O", 0.7067, 0.1983, 0.6108], ["O", 0.6374, 0.6408, 0.8853], ["Dy", 0.278, 0.2798, 0.6454], ["O", 0.7957, 0.2005, 0.8779], ["O", 0.0316, 0.8812, 0.6305], ["O", 0.1915, 0.7612, 0.8073], ["O", 0.382, 0.1988, 0.8412], ["O", 0.7073, 0.6892, 0.7738], ["O", 0.595, 0.5414, 0.5458], ["O", 0.1651, 0.0637, 0.747], ["O", 0.4279, 0.7485, 0.8844], ["N", 0.6043, 0.9284, 0.779], ["Dy", 0.067, 0.1613, 0.6975], ["Dy", 0.339, 0.8584, 0.8447], ["O", 0.0052, 0.9201, 0.851], ["O", 0.9403, 0.1914, 0.6391], ["O", 0.115, 0.5613, 0.8809], ["Al", 0.5763, 0.5938, 0.9337], ["Dy", 0.8057, 0.1672, 0.7419], ["Dy", 0.2937, 0.6403, 0.6073], ["Dy", 0.7855, 0.8501, 0.7953], ["Dy", 0.2387, 0.5339, 0.5018], ["Dy", 0.7782, 0.0443, 0.6485], ["O", 0.1798, 0.6323, 0.6602], ["O", 0.2285, 0.0077, 0.8279], ["O", 0.4893, 0.6637, 0.6192], ["O", 0.8523, 0.4371, 0.8931], ["Dy", 0.5386, 0.7566, 0.7512], ["N", 0.7729, 0.7061, 0.5031], ["Dy", 0.2711, 0.4325, 0.7491], ["Dy", 0.9491, 0.6459, 0.7628], ["Dy", 0.0004, 0.5355, 0.9318], ["O", 0.3119, 0.533, 0.8109]]}, "structure_after_r2scan": {"lattice_angstrom": [[11.782, 0.0, 0.0], [0.0, 11.782, 0.0], [0.0, 0.0, 33.222]], "sites_fractional": [["Ga", 0.0138, 0.0043, 0.453], ["In", 0.282, 0.2881, 0.4486], ["Ga", 0.9966, 0.5224, 0.4426], ["In", 0.2906, 0.7756, 0.4435], ["Ga", 0.4746, 0.0161, 0.4438], ["In", 0.7013, 0.2145, 0.4483], ["Ga", 0.4895, 0.4808, 0.4347], ["In", 0.723, 0.7273, 0.4449], ["As", 0.1111, 0.3758, 0.4046], ["As", 0.3728, 0.1394, 0.3968], ["As", 0.1212, 0.8765, 0.4045], ["As", 0.3882, 0.6288, 0.3958], ["As", 0.6129, 0.3572, 0.3953], ["As", 0.8817, 0.1244, 0.4078], ["As", 0.6032, 0.8756, 0.4033], ["As", 0.8795, 0.6366, 0.3977], ["Ga", 0.9956, 0.2485, 0.3574], ["In", 0.2473, 0.9993, 0.3554], ["Ga", 0.0049, 0.7562, 0.3555], ["In", 0.2455, 0.4984, 0.3555], ["Ga", 0.4953, 0.2444, 0.3515], ["In", 0.7491, 0.9974, 0.3582], ["Ga", 0.5029, 0.7531, 0.3532], ["In", 0.7485, 0.4968, 0.3553], ["As", 0.1151, 0.125, 0.3103], ["As", 0.385, 0.375, 0.3103], ["As", 0.1151, 0.625, 0.3103], ["As", 0.385, 0.875, 0.3103], ["As", 0.6151, 0.125, 0.3103], ["As", 0.885, 0.375, 0.3103], ["As", 0.6151, 0.625, 0.3103], ["As", 0.885, 0.875, 0.3103], ["Ga", 0.0, 0.0, 0.266], ["In", 0.25, 0.25, 0.266], ["Ga", 0.0, 0.5, 0.266], ["In", 0.25, 0.75, 0.266], ["Ga", 0.5, 0.0, 0.266], ["In", 0.75, 0.25, 0.266], ["Ga", 0.5, 0.5, 0.266], ["In", 0.75, 0.75, 0.266], ["As", 0.1151, 0.375, 0.2216], ["As", 0.385, 0.125, 0.2216], ["As", 0.1151, 0.875, 0.2216], ["As", 0.385, 0.625, 0.2216], ["As", 0.6151, 0.375, 0.2216], ["As", 0.885, 0.125, 0.2216], ["As", 0.6151, 0.875, 0.2216], ["As", 0.885, 0.625, 0.2216], ["Ga", 0.0, 0.25, 0.1773], ["In", 0.25, 0.0, 0.1773], ["Ga", 0.0, 0.75, 0.1773], ["In", 0.25, 0.5, 0.1773], ["Ga", 0.5, 0.25, 0.1773], ["In", 0.75, 0.0, 0.1773], ["Ga", 0.5, 0.75, 0.1773], ["In", 0.75, 0.5, 0.1773], ["As", 0.1151, 0.125, 0.133], ["As", 0.385, 0.375, 0.133], ["As", 0.1151, 0.625, 0.133], ["As", 0.385, 0.875, 0.133], ["As", 0.6151, 0.125, 0.133], ["As", 0.885, 0.375, 0.133], ["As", 0.6151, 0.625, 0.133], ["As", 0.885, 0.875, 0.133], ["Ga", 0.9975, 0.9981, 0.0832], ["In", 0.2512, 0.244, 0.0889], ["Ga", 0.9955, 0.5029, 0.09], ["In", 0.2509, 0.7519, 0.0867], ["Ga", 0.4995, 0.0011, 0.0897], ["In", 0.7563, 0.2413, 0.0865], ["Ga", 0.5067, 0.4968, 0.0897], ["In", 0.7483, 0.7558, 0.0845], ["As", 0.1096, 0.3749, 0.0496], ["As", 0.382, 0.1155, 0.0446], ["As", 0.1257, 0.8786, 0.0356], ["As", 0.3953, 0.6234, 0.0467], ["As", 0.6109, 0.3649, 0.046], ["As", 0.8768, 0.1178, 0.0336], ["As", 0.6163, 0.8976, 0.0424], ["As", 0.8874, 0.6185, 0.0397], ["Ga", 0.9842, 0.278, 0.0009], ["In", 0.2891, 0.9938, 0.9857], ["Ga", 0.0667, 0.6907, 0.0085], ["In", 0.2688, 0.4774, 0.0085], ["Ga", 0.4852, 0.2476, 0.9989], ["In", 0.6852, 0.0474, 0.9839], ["Ga", 0.4953, 0.7679, 0.0036], ["In", 0.7639, 0.4644, 0.0006], ["O", 0.6044, 0.9438, 0.6198], ["O", 0.614, 0.5589, 0.4604], ["Dy", 0.7802, 0.3276, 0.6395], ["O", 0.641, 0.065, 0.7112], ["Dy", 0.8431, 0.9978, 0.8828], ["O", 0.9293, 0.836, 0.762], ["Dy", 0.042, 0.4919, 0.6855], ["Dy", 0.7701, 0.1554, 0.5512], ["O", 0.5702, 0.4876, 0.8102], ["O", 0.8958, 0.0314, 0.704], ["O", 0.9285, 0.652, 0.6958], ["Dy", 0.0912, 0.9012, 0.7872], ["O", 0.333, 0.1874, 0.4976], ["O", 0.8388, 0.4877, 0.7921], ["N", 0.5722, 0.1716, 0.9578], ["O", 0.9048, 0.453, 0.4816], ["O", 0.1797, 0.5394, 0.5658], ["Dy", 0.6736, 0.4997, 0.7576], ["Dy", 0.9859, 0.3648, 0.7913], ["O", 0.4782, 0.2639, 0.5724], ["Dy", 0.4698, 0.5774, 0.8549], ["O", 0.9024, 0.6974, 0.8273], ["Dy", 0.9791, 0.2779, 0.491], ["O", 0.0853, 0.2887, 0.9567], ["O", 0.3709, 0.8376, 0.9742], ["Dy", 0.9515, 0.8507, 0.6964], ["N", 0.2688, 0.1043, 0.9341], ["O", 0.3758, 0.9169, 0.4699], ["O", 0.1557, 0.3274, 0.6949], ["Al", 0.7201, 0.1672, 0.8296], ["Dy", 0.5925, 0.8256, 0.9103], ["O", 0.6933, 0.8908, 0.8572], ["Dy", 0.8827, 0.664, 0.6284], ["N", 0.9331, 0.2436, 0.5553], ["Dy", 0.2808, 0.1446, 0.7868], ["O", 0.1999, 0.8289, 0.8977], ["N", 0.5892, 0.7152, 0.9645], ["N", 0.7076, 0.6745, 0.6066], ["O", 0.3264, 0.0303, 0.572], ["N", 0.4573, 0.2178, 0.6528], ["O", 0.9437, 0.6085, 0.9025], ["Al", 0.58, 0.9746, 0.834], ["Dy", 0.7132, 0.8181, 0.5645], ["Dy", 0.4364, 0.1383, 0.8944], ["Al", 0.5968, 0.5671, 0.6009], ["O", 0.4939, 0.8654, 0.7078], ["O", 0.7871, 0.8428, 0.6635], ["Dy", 0.1372, 0.0055, 0.8887], ["Al", 0.2324, 0.2526, 0.95], ["O", 0.3917, 0.2865, 0.763], ["Dy", 0.369, 0.8734, 0.5365], ["O", 0.6853, 0.262, 0.7903], ["O", 0.4115, 0.7089, 0.8085], ["Dy", 0.9455, 0.7349, 0.5052], ["Dy", 0.2948, 0.6981, 0.9339], ["O", 0.2639, 0.7873, 0.5778], ["N", 0.7009, 0.2917, 0.5059], ["O", 0.61, 0.4289, 0.6244], ["Dy", 0.2846, 0.9586, 0.7082], ["Al", 0.9562, 0.9143, 0.5881], ["O", 0.4281, 0.5446, 0.9275], ["Dy", 0.1989, 0.9257, 0.6178], ["Dy", 0.5305, 0.2336, 0.713], ["O", 0.9859, 0.0959, 0.9053], ["Dy", 0.4984, 0.0978, 0.6061], ["O", 0.1666, 0.2959, 0.7923], ["O", 0.8236, 0.9838, 0.5826], ["N", 0.4954, 0.3439, 0.887], ["Dy", 0.1997, 0.1482, 0.5373], ["Dy", 0.4943, 0.2758, 0.5094], ["O", 0.1398, 0.2446, 0.5955], ["O", 0.0826, 0.6145, 0.4768], ["N", 0.2072, 0.0699, 0.6641], ["O", 0.4145, 0.0654, 0.7425], ["O", 0.8738, 0.3487, 0.9679], ["Al", 0.3983, 0.3975, 0.9267], ["O", 0.6459, 0.464, 0.9537], ["Dy", 0.932, 0.2723, 0.9042], ["Dy", 0.6623, 0.3128, 0.9165], ["O", 0.5666, 0.1113, 0.4741], ["N", 0.3904, 0.4216, 0.4747], ["Dy", 0.0545, 0.406, 0.5779], ["Dy", 0.5222, 0.6559, 0.5078], ["Al", 0.0071, 0.163, 0.5967], ["Dy", 0.454, 0.5352, 0.6854], ["Al", 0.2864, 0.6435, 0.7871], ["O", 0.1335, 0.3505, 0.5133], ["O", 0.3369, 0.6912, 0.4993], ["O", 0.9442, 0.9003, 0.4844], ["Al", 0.5396, 0.9815, 0.7375], ["O", 0.9485, 0.2423, 0.7461], ["O", 0.5392, 0.813, 0.5398], ["N", 0.3222, 0.6227, 0.7328], ["N", 0.3572, 0.3335, 0.9773], ["O", 0.7997, 0.0553, 0.809], ["O", 0.9202, 0.7781, 0.5679], ["O", 0.5958, 0.6416, 0.7057], ["Al", 0.479, 0.3475, 0.6187], ["O", 0.7283, 0.9524, 0.9338], ["O", 0.4719, 0.9577, 0.8719], ["N", 0.1574, 0.602, 0.9757], ["O", 0.0429, 0.3669, 0.8648], ["O", 0.2544, 0.3616, 0.9128], ["N", 0.9308, 0.4703, 0.6268], ["O", 0.7299, 0.2733, 0.697], ["N", 0.3551, 0.435, 0.6336], ["Al", 0.2252, 0.7105, 0.7001], ["Dy", 0.7989, 0.5622, 0.8592], ["O", 0.2816, 0.8098, 0.6637], ["Dy", 0.603, 0.7792, 0.6574], ["O", 0.578, 0.1265, 0.841], ["O", 0.0818, 0.1155, 0.4848], ["O", 0.0587, 0.0262, 0.5783], ["Dy", 0.5066, 0.3088, 0.8159], ["O", 0.5417, 0.4157, 0.7214], ["O", 0.1445, 0.8167, 0.7265], ["Dy", 0.0557, 0.7186, 0.8656], ["Dy", 0.2236, 0.378, 0.8491], ["Dy", 0.7329, 0.4842, 0.5065], ["N", 0.067, 0.5009, 0.755], ["O", 0.6933, 0.1774, 0.6081], ["O", 0.632, 0.6271, 0.8877], ["Dy", 0.2645, 0.2581, 0.6479], ["O", 0.777, 0.1785, 0.8787], ["O", 0.0188, 0.8621, 0.6328], ["O", 0.185, 0.7424, 0.8099], ["O", 0.3447, 0.2188, 0.8435], ["O", 0.7033, 0.6843, 0.7767], ["O", 0.5805, 0.5297, 0.5485], ["O", 0.1511, 0.0455, 0.7494], ["O", 0.4253, 0.7381, 0.8889], ["N", 0.5835, 0.9128, 0.7843], ["Dy", 0.0509, 0.1477, 0.701], ["Dy", 0.3342, 0.8432, 0.8472], ["O", 0.9996, 0.9054, 0.8539], ["O", 0.9298, 0.1755, 0.6413], ["O", 0.1814, 0.5806, 0.887], ["Al", 0.5773, 0.5863, 0.9376], ["Dy", 0.7924, 0.1497, 0.7439], ["Dy", 0.2851, 0.6233, 0.6127], ["Dy", 0.7762, 0.8414, 0.7995], ["Dy", 0.228, 0.5264, 0.5045], ["Dy", 0.76, 0.0292, 0.6511], ["O", 0.1665, 0.6118, 0.6646], ["O", 0.2249, 0.9947, 0.8296], ["O", 0.4819, 0.643, 0.6261], ["O", 0.8018, 0.3986, 0.8851], ["Dy", 0.5288, 0.7401, 0.7571], ["N", 0.756, 0.699, 0.5061], ["Dy", 0.2457, 0.4156, 0.7491], ["Dy", 0.9329, 0.634, 0.765], ["Dy", 0.0683, 0.4958, 0.9259], ["O", 0.305, 0.5064, 0.8111]]}, "definitions": "The barrier for holes is the channel's valence edge less the insulator's, and that for electrons is the insulator's conduction edge less the channel's. By our own rule, the glass's valence edge passes over one filled level for every 20 anions, which in oxides usually puts it 0.2 to 0.7 eV under the highest, and with nitrogen can put it further. Its conduction edge passes over up to as many empty levels that are spread over fewer than ten atoms.", "run_times": ["r²SCAN and HSE06 on the channel's crystal in our DFT code (8 atoms): 279 s on 16 vCPUs (AMD EPYC).", "melt, quench and vibrations of the glass with PET-MAD, 6 runs (104 atoms): 2,412 to 2,528 s each on 4 vCPUs (AMD EPYC).", "r²SCAN relaxation of the glass in our DFT code, 6 runs (104 atoms): 136 to 326 s each on 16 vCPUs (AMD EPYC, Intel Xeon).", "levels of the glass in our DFT code, once with HSE06 and twice with dielectric-dependent PBE0, 6 runs (104 atoms): 237 to 625 s each on 16 vCPUs (AMD EPYC, Intel Xeon).", "melt and quench of the insulator on the channel with PET-MAD, 10 runs (241 atoms): 573 to 3,084 s each on 16 vCPUs (AMD EPYC, Intel Xeon).", "r²SCAN relaxation of the stack in our DFT code, 10 runs (241 atoms): 397 to 1,240 s each on 16 vCPUs (AMD EPYC, Intel Xeon)."]}